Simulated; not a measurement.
{"formula": "Fr2Ag2TiSe4", "space_group": "C222", "property": "spin–orbit splittings at the band edges", "method": {"name": "r²SCAN with spin–orbit coupling", "program": "dft", "known_error": "In our tests on 11 semiconductors with no atom heavier than tellurium, r²SCAN's split-off energies were typically 5% under the measured ones (in Carrier and Wei, arXiv:cond-mat/0403409), while its gaps are usually too narrow, and its spin splittings have had only one test against measurement (Sakano et al., arXiv:1205.3005)."}, "notes": ["The bands, and so the gap, were made self-consistent with spin–orbit coupling, with no atom moved.", "Coordinates of k are in the reciprocal axes of the conventional cell.", "The remaining notes are on the crystal's structure and ground state.", "Nearly all the compounds of Fr from which the hull is built are copies of like elements' compounds, so a missing competing phase is likelier than usual.", "r²SCAN+rVV10 puts Cu's and Ag's filled d levels too high, so such a compound's gap is typically 0.6 to 1.1 eV too narrow, and can close."], "structure": {"cell": {"a": 6.239, "b": 14.368, "c": 6.213}, "sites": [["Fr", "4k", 0.25, 0.25, 0.2725], ["Ag", "2a", 0, 0, 0], ["Ag", "2c", 0.5, 0, 0.5], ["Ti", "2b", 0, 0.5, 0], ["Se", "8l", 0.2219, 0.3993, 0.7801]], "relaxed_in": "r²SCAN+rVV10", "starting_structure": "a guess, made by putting other elements into another crystal's structure, with its cell estimated from like compounds, by learned potentials and a fit to DFT's volumes"}, "values": {"r²SCAN_gap_without_the_coupling_eV": 1.62, "r²SCAN_gap_with_the_coupling_eV": 1.61, "valence_top_at": "near k = (0.48, 0.01, 0.5)", "conduction_bottom_at": "zone-boundary point k = (0, 1, 0)", "valence_spin_splitting_meV": 17, "conduction_spin_splitting_meV": 0, "conduction_spin_splitting_coefficient_α_eV_Å": 0.06}, "ground_state": {"method": "r²SCAN+rVV10", "program": "dft", "energy_above_hull_meV_per_atom": 0, "magnetic_order": "none"}, "notes_on_the_results": {"notes": ["Without the coupling, neither edge is a threefold level that lies clear of the other bands, so no split-off energy is given.", "Spins at the valence edge: the band's two branches lie 17 meV apart, with their spins along [1 0 0]. The edge is a valley away from the k-points at which time reversal makes them meet, so it has no linear coefficient. Of such points the band comes nearest to the edge at the zone-boundary point k = (0.5, 0.5, 0.5), 11 meV lower, near which its branches part by 2αk, with α of 0.09 eV Å roughly along [3 2 0], under 0.05 along [0 0 1], and next to nothing at right angles to both.", "Spins at the conduction edge: the band's two branches lie within 1 meV of each other. Near the zone-boundary point k = (0, 1, 0) they part by 2αk, with a linear coefficient α of 0.06 eV Å along [1 0 0], under 0.05 along [0 0 1], and next to nothing at right angles to both. The spins turn the opposite way to k as k goes round the point, in Dresselhaus's pattern. Their component along any one axis makes up at most 85% of their squared length, with each direction of k weighted by its splitting squared. Rashba's pattern makes up 0% of the spins' squared length, with the same weights."]}, "run_times": {"this_property": ["r²SCAN single point, 2 runs (9 atoms): 22 s (36 k-points) and 71 s (144 k-points) on 4 vCPUs (Intel Xeon).", "r²SCAN single point with band energies, 3 runs (9 atoms, 36 k-points): from 36 s (bands at 7 k-points) to 82 s (bands at 63 k-points) on 4 vCPUs (Intel Xeon), summing to 3.2 min.", "r²SCAN+SOC single point with band energies (9 atoms, 36 k-points, with a search for the band edges over many further k-points): 5.5 min on 16 vCPUs (Intel Xeon).", "Together these used 1.8 vCPU-hours."]}}